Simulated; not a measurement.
{"formula": "SnSb2O6", "space_group": "P-31m", "property": "electronic permittivity and Born charges", "method": {"name": "HSE06 perturbation theory, with the ions held, on the structure from r²SCAN", "program": "dft", "known_error": "In our tests of HSE06 on 19 crystals without moments, the electronic permittivity was typically 2% from the measured one, and at worst 35% too low."}, "notes": ["The indices and the reflectance, at normal incidence, hold well below the gap and above the vibrations, and the polarisability is by Clausius and Mossotti's relation. A single permittivity is a mean over directions, and the single index and the reflectance follow from the mean electronic permittivity. The principal indices are listed lowest first, and the birefringence is their spread.", "Tensors have x along a and y in the plane of a and b, and a Born tensor is that of the atom at its site's listed position, with a row for each direction of the field.", "The structure's stability wasn't tested in HSE06.", "The values leave out spin–orbit coupling.", "The remaining notes are on the crystal's structure and ground state.", "The gap in r²SCAN is typically 20 to 30% too narrow, by our tests."], "values": {"electronic_permittivity": 4.34, "refractive_index": 2.08, "principal_refractive_indices": [2.067, 2.091, 2.091], "birefringence": 0.023, "reflectance_below_the_gap": 0.123, "electronic_polarisability_Å3_per_formula_unit": 16.2, "electronic_permittivity_tensor": [[4.37, 0, 0], [0, 4.37, 0], [0, 0, 4.27]], "born_charges_e": [{"site": "Sn", "mean": 3.8, "tensor": [[3.46, 0, 0], [0, 3.46, 0], [0, 0, 4.5]]}, {"site": "Sb", "mean": 4.67, "tensor": [[5.13, 0, 0], [0, 5.13, 0], [0, 0, 3.75]]}, {"site": "O", "mean": -2.19, "tensor": [[-2.21, 0, -0.99], [0, -2.36, 0], [-0.93, 0, -2.0]]}]}, "structure": {"cell": {"a": 5.313, "c": 5.267}, "sites": [["Sn", "1a", 0, 0, 0], ["Sb", "2d", "1/3", "2/3", 0.5], ["O", "6k", 0.3753, 0, 0.2914]], "relaxed_in": "r²SCAN", "starting_structure": "a calculated one from the Alexandria database"}, "ground_state": {"method": "r²SCAN", "program": "dft", "energy_above_hull_meV_per_atom": 161, "magnetic_order": "none"}, "run_times": {"this_property": ["HSE06 single point (9 atoms, 4×4×4 k-mesh): 9 s on 16 vCPUs (Intel Xeon).", "HSE06 DFPT permittivity and Born charges with their ground state (9 atoms, 4×4×4 k-mesh, further k-points of its own for the field's response): 64 s on 16 vCPUs (Intel Xeon).", "Together these used 19 vCPU-minutes."]}}